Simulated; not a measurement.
{"property": "adsorption energy", "adsorbate": "NH3", "adsorbate_name": "ammonia", "adsorbate_formula": "H3N", "surface": "a free monolayer of WSe₂", "series": ["Adsorption of the hydrides of C, N, O and F on a free monolayer of WSe₂, changing the element", "Adsorption of the hydrides of group 15 on a free monolayer of WSe₂, changing the element", "Adsorption of NH3 on layered materials, changing the material"], "definition": "The energy of the slab with one adsorbate, less those of the relaxed clean slab and the free adsorbate, so that a negative one means binding. It has no zero-point, thermal or spin–orbit term.", "method": "Plane-wave PAW DFT, with a dipole correction and Gaussian smearing of 0.01 eV, extrapolated to none. r²SCAN+rVV10 relaxed the slabs at a cutoff of 570 eV with a shifted 2×2 mesh. rev-vdW-DF2, RPBE-D3, HSE06-D3 and ωB97M-V are self-consistent single points on those structures, at 510 eV (570 for ωB97M-V). D3 is the dftd3 library's, with zero damping for RPBE and Becke–Johnson damping for HSE06. The free adsorbate is in a box, at Γ. The DFT code's cutoffs are the middle of a smooth edge, and its single points have its search for lower electronic states. The slab's runs have no spin, and that with the adsorbate was tested for a magnetic state.", "slab": "The sheet has the bulk crystal's lattice, and one atom is held so that it can't drift. Its cell has 32 Se and 16 W, and one adsorbate on one side, which is 0.66 per nm².", "search": "The learned potential PET-MAD with D3 proposed poses from 80 starts and 48 further moves. DFT took a few steps in 10 trials, and went on to relax 4. The search was for the whole molecule, and didn't look for its reactions, whose products may lie much lower. Starts were put in contact, so a barrier may lie between the gas and a structure here.", "known_errors": "Against 9 measured energies of hydrocarbons, N₂ and CO on graphite or graphene, r²SCAN+rVV10 passed our check. It missed them by 0.01 eV on average (3% of their mean), and changes between like cases by 0.02 eV (7%). The other methods' errors in the energies were 6% in rev-vdW-DF2 and 6% in RPBE-D3. No other layered crystal was checked, so this case counts as unchecked. In 76 adsorptions of molecules on silicon and, less often, its oxide and nitride, mostly weak ones, the mean differences from our values corrected to CCSD(T) were 8% (0.05 eV) for r²SCAN+rVV10, 10% for rev-vdW-DF2, 12% for ωB97M-V, 15% for RPBE-D3 and 17% for HSE06-D3. In 70 random cases, two searches that were at least as thorough as this one differed by over 0.05 eV in five (by up to 1.2 eV, or about 50%), and in a sixth only one of them found a minimum with the molecule whole. So a lower structure is missed in a few per cent or more. In 25 cases, 1.3 to 2 times the area moved the energy by 0.02 eV on average (1%), and 0.19 at most. In 27 cases on nine crystalline faces, a slab half as thick again moved it by 0.01 eV on average (1%) and 0.08 at most, but on rutile TiO₂(110) the thickness moved it by up to 0.3 eV (12%).", "adsorption_energy_eV": {"r²SCAN+rVV10": -0.16, "rev-vdW-DF2": -0.15, "RPBE-D3": -0.15, "HSE06-D3": -0.2, "ωB97M-V": -0.18}, "agreement": "The 5 functionals agree on the sign. They span 0.05 eV, or 31% of r²SCAN+rVV10's value.", "in_r²SCAN+rVV10": {"geometry": {"about": "A bond here is a distance within 0.4 Å of the sum of two covalent radii, or 0.3 Å with H.", "binding": "No atom of it is within bonding distance of the surface, and it has no ordinary hydrogen bond.", "pair_that_comes_nearest_to_a_bond_ang": {"adsorbate N to surface Se": 3.42}, "height_of_its_lowest_N_over_the_outermost_Se_ang": 2.86, "its_most_changed_bonds_free_and_adsorbed_ang": {"N–H": [[1.013, 1.014], [1.013, 1.014], [1.013, 1.013]]}, "largest_move_in_the_slab_but_for_H_ang": {"Se": 0.01}, "shortest_distance_to_its_periodic_images_ang": 11.57}, "parts_of_the_energy_eV": {"straining_the_slab": 0.0, "straining_the_adsorbate": 0.0, "joining_the_two_in_those_shapes": -0.16}, "rVV10's_term_within_the_whole_eV": -0.1, "bader_charges_e": {"net_on_the_adsorbate's_atoms": 0.02}, "dipole_of_the_free_adsorbate_debye": 1.5, "shift_of_the_vacuum_level_on_adsorption_eV": -0.41, "vibrations": {"about": "Harmonic and unscaled. The slab is fixed. Modes against the surface are rough, and those under 100 cm⁻¹ aren't listed.", "free_per_cm": [3594, 3594, 3467, 1668, 1667, 1039], "adsorbed_per_cm": [3586, 3585, 3454, 1659, 1658, 1036], "change_of_zero_point_energy_on_adsorption_eV": 0.02}, "structure": {"about": "In Å, from the slab's nearest atom, with z along the outward normal.", "cell_ang": [[13.2, 0.0, 0.0], [-6.6, 11.431, 0.0], [0.0, 0.0, 20.0]], "adsorbate": ["N 1.64 -0.92 2.86", "H 1.61 0.04 3.16", "H 0.82 -1.38 3.24", "H 2.45 -1.34 3.30"], "nearest_atoms_of_the_slab": ["Se 0.00 0.00 0.00", "Se 3.31 0.00 0.00", "Se 1.66 -2.87 0.00", "Se 1.66 2.85 0.00", "Se -1.64 -2.86 0.00", "Se 4.96 -2.86 0.00", "W 1.66 0.95 -1.66", "W 0.01 -1.91 -1.66", "W 3.30 -1.91 -1.66", "Se -1.65 2.85 0.00"]}}, "orbital_levels_from_the_vacuum_eV": {"about": "A thin slab's edges differ from a thick crystal's, and may be those of either face. An empty level within 1.2 eV of the vacuum is left out.", "r²SCAN+rVV10": {"clean_slab_over_the_whole_zone": {"highest_filled": -5.35, "lowest_empty": -3.65}, "free_adsorbate": {"highest_filled": -6.49}, "clean_slab_on_the_mesh": {"highest_filled": -5.4, "lowest_empty": -3.58}, "with_the_adsorbate_on_the_mesh": {"highest_filled": -5.0, "lowest_empty": -3.17, "shares_of_those_on_the_adsorbate": [0.0, 0.0]}}, "HSE06": {"clean_slab_over_the_whole_zone": {"highest_filled": -5.48, "lowest_empty": -3.44}, "free_adsorbate": {"highest_filled": -7.36}, "clean_slab_on_the_mesh": {"highest_filled": -5.54, "lowest_empty": -3.36}, "with_the_adsorbate_on_the_mesh": {"highest_filled": -5.14, "lowest_empty": -2.96, "shares_of_those_on_the_adsorbate": [0.0, 0.0]}}}, "runs_below": "They are those on the slab with its adsorbate, and any that ran out of memory. The references' had like inputs, and are left out with their warnings. The first steps were stopped after six on purpose, which the DFT code can call a failure.", "run_times": ["search for poses with the learned potential PET-MAD-S 1.6.0 and D3 (52 atoms): 381 s on 16 vCPUs (AMD EPYC).", "r²SCAN+rVV10 first steps from several poses in the DFT code, 3 runs (52 atoms): 396 to 840 s each on 8 vCPUs (AMD EPYC, Intel Xeon).", "r²SCAN+rVV10 relaxation, 4 runs (52 atoms): 52 to 305 s each on 8 vCPUs (AMD EPYC).", "r²SCAN+rVV10 forces at displaced structures, for vibrations, in the DFT code (52 atoms): 1,345 s on 8 vCPUs (AMD EPYC).", "r²SCAN+rVV10 single point, 2 runs (52 atoms): 901 to 915 s each on 8 vCPUs (AMD EPYC).", "rev-vdW-DF2 and RPBE single points (52 atoms): 52 s on 8 vCPUs (AMD EPYC).", "HSE06 single point (52 atoms): 18 s on one H200.", "ωB97M-V single point (52 atoms): 55 s on one H200."]}